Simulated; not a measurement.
{"formula": "AgMnO4", "space_group": "P2_1/c", "property": "point defect", "of": {"defect": "Mo on Mn's site"}, "method": {"name": "r²SCAN supercell at one k-point, searched from several starting structures in PBEsol, relaxed in VASP, given its energies by single points in our DFT code, corrected for its size, and set against HSE06's band edges", "program": "VASP 6.6.1 for the supercells' structures, with our DFT code for their energies, our DFT code for the band edges and the permittivity, and pydefect 0.10.1 for the correction", "known_error": "Twenty-four acceptors' levels were 0.26 eV from measured ones on average, and mostly too deep; formation energies were 0.5 eV off for Schottky and Frenkel pairs, nearly all in halides, and a like calculation of neutral oxygen vacancies was 0.8 eV off. All those tests but the oxygen vacancies' had VASP's energies for the supercells, and not our DFT code's. The cells weren't relaxed again in our DFT code, which would usually change the energies only slightly."}, "notes": ["Charges from +1 to −1 were calculated, in a supercell of 96 atoms whose images lie 11.1 Å apart. There, at one mean-value k-point, away from Γ, VASP relaxed eleven defect structures with PBEsol, and then, with r²SCAN, the best at each charge that the defect held. A relaxation stops, often at its first step in the second functional, once it is predicted to gain under 4 meV more in the first or 8 meV in the second, and that gain is counted. One that runs out of steps may have up to 50 meV left. The size correction (after Kumagai and Oba) uses a static permittivity of 9.5 to 12.7 by axis.", "Where Mo has a partly filled d or f shell, its levels are less sure, since r²SCAN misplaces such a shell.", "Only the nearest neighbours are listed, so longer bonds may be left out.", "The remaining notes are on the crystal's structure and ground state.", "r²SCAN puts Cu's and Ag's filled d levels too high, so such a compound's gap is typically 0.8 to 1.5 eV too narrow, and can close."], "caution": "Some of these results are doubtful; see the notes after them.", "structure": {"cell": {"a": 5.568, "b": 8.269, "c": 8.687, "beta": 126.11}, "sites": [["Ag", "4e", 0.0986, 0.0395, 0.343], ["Mn", "4e", 0.3915, 0.6884, 0.6532], ["O", "4e", 0.1973, 0.646, 0.0892], ["O", "4e", 0.23, 0.5612, 0.4826], ["O", "4e", 0.2818, 0.2264, 0.788], ["O", "4e", 0.4212, 0.6152, 0.8369]], "relaxed_in": "r²SCAN", "starting_structure": "a measured one from the Crystallography Open Database"}, "values": {"host_band_gap_eV": 1.44, "stable_charges": [0, -1], "transition_levels": [{"charges": "0/-1", "above_valence_band_eV": 0.17, "below_conduction_band_eV": 1.27}], "formation_energy_with_fermi_level_at_valence_band_top_eV": {"+1": 1.38, "0": 0.84, "-1": 1.01}, "formation_energy_with_fermi_level_in_mid_gap_eV": 0.29, "growth_for_these_energies": {"chemical_potentials_from_elements_at_0_K_eV": {"Mo": -8.54, "Mn": -6.03}, "in_equilibrium_with": ["the phases into which the crystal would decompose, in its place", "solid MnO₂ from the Materials Project", "solid Ag₄Mn₃O₈ from the Materials Project", "solid Ag₂MoO₄ from the Materials Project"]}, "unpaired_electrons": {"0": 1, "-1": 0}}, "ground_state": {"method": "r²SCAN", "program": "our DFT code", "energy_above_hull_meV_per_atom": 75, "magnetic_order": "none"}, "notes_on_the_results": {"notes": ["Aligned by the mean electrostatic potential, HSE06's valence-band top lies 0.52 eV below r²SCAN's, and its conduction-band bottom 0.21 eV above r²SCAN's, whose gap is 0.71 eV with the supercell's settings. Unless it is said below, a deep level stays put while those edges move, so its depth changes by that edge's shift.", "The formation energies and levels are from single points in our DFT code with r²SCAN, at the same k-point, on the structures that VASP relaxed: the perfect cell's and the defect's at charges of +1, 0 and −1. The elements' energies are our DFT code's too, as the chemical potentials are. The structures, the spins, the orbitals that decide which states count and the relaxation that follows a capture are VASP's. So are r²SCAN's own gap and band edges above.", "At a charge of 0 the hole has a wide orbital made of the band's own states, so that hole's energy is counted from the valence-band top, and moves with it from r²SCAN to HSE06.", "At a charge of −1, it has 4 O at 1.75 to 1.80 Å, where Mn had 4 O at 1.59 to 1.63 Å. At a charge of 0, with one unpaired electron and 32% of the atoms' spin on three Ag and one O, it has 4 O at 1.74 to 1.82 Å, where Mn had 4 O at 1.59 to 1.63 Å.", "At a charge of +1 it or the atoms near it can rearrange, but the best such structure that was found misses being stable by 0.54 eV where it comes nearest: it has 5 O at 1.71 to 1.99 Å, where Mn had 4 O at 1.59 to 1.63 Å, and lies 1.0 Å off the site, and 2 O atoms have moved 1.1 to 1.5 Å off their sites, and two O have formed a bond of 1.46 Å.", "By these energies the crystal can't form from O₂ at 1000 K and 1 bar (−1.10 eV for O), so, of the growths that its competing phases allow, the one that needs the least of that gas is taken, whether or not it is the best. These energies put the crystal 68 meV per atom above its competing phases of other formulas, so it is taken as level with them, which narrows the chemical potentials' range or fixes them.", "The following capture's numbers are only for information, and aren't settled, since a carrier has a wide orbital, which so small a cell confines. At a charge of 0 the defect can capture an electron from the conduction-band bottom, which frees 1.27 eV. The atoms then move, by 1.1 amu^½ Å in mass-weighted distance, and give 0.07 eV to phonons, so the emission peaks at 1.20 eV. Of that relaxation, 0.04 eV is the correction for the cell's size, mostly for the ions' polarisation beyond it. The motion and its forces are only those within the cell. They relax too little within the cell for the phonons' energy to be told from noise, but by a classical estimate the band is 0.15 eV wide at half its height at 300 K. As it came, that energy is 82 meV, for a Huang–Rhys factor of 0.9, which is only for information. The two states' parabolas cross 4.9 eV up, which is the classical barrier to capture without light. Any error in HSE06's gap passes into these energies.", "With the Fermi level less than 0.43 eV below the conduction-band bottom its energy is below zero, so it would form until it had pushed the Fermi level back. No growth is in equilibrium with so unstable a crystal. Its own atoms' chemical potentials are on average 0.07 eV higher than those that are used, and one element's may be many times that, which would shift the formation energies, but not the levels.", "Another form of this crystal is 5 meV per atom lower, so this one may be unstable to a distortion that this supercell can't hold."]}, "run_times": {"this_property": ["Our DFT code, r²SCAN single point, 5 runs: from 14 s (24 atoms, 36 k-points) to 1.9 min (96 atoms, 1 k-point, charged cell) on 4 vCPUs, summing to 5.3 min.", "Our DFT code, HSE06 single point with band energies (24 atoms, 54 k-points, bands at 2 k-points): 3.3 min on 16 vCPUs (AMD EPYC).", "Our DFT code, r²SCAN single point with band energies (24 atoms, 60 k-points, bands at 4 k-points): 20 s on 16 vCPUs (Intel Xeon).", "Our DFT code, r²SCAN DFPT Γ-point phonons, permittivity and Born charges with their ground state (24 atoms, 120 k-points, further k-points of its own for the field's response): 10 min on 16 vCPUs (Intel Xeon).", "pydefect, finite-size charge corrections, 12 runs: 2 to 4 s each on 4 vCPUs (AMD EPYC), summing to 37 s.", "Its runs, timed or not, include those on the perfect crystal, and any on an element, but not those behind its hull of competing phases."]}}